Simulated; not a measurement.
{"formula": "MgNi3Rh3P4", "space_group": "P-6m2", "property": "Bader charges", "method": {"name": "r²SCAN, with Bader's analysis of the density", "program": "our DFT code", "known_error": "In our tests on over 100 crystals, our DFT code's and VASP's mean charges of an element differed by 0.01 e in the median, and by about 0.3 e at most, in perchlorates, where our DFT code's match a calculation with all the electrons."}, "notes": ["Sites are numbered by element in the order of the structure's list, and are given only where an element's atoms differ by 0.05 e or more.", "A Bader charge is not an oxidation state: in a salt it's usually smaller, and in an alloy it also counts how the atoms share the space.", "Our own script averages the atoms' charges, and gives any maximum of the density on a bond between two like atoms of a non-metal or metalloid to those atoms.", "Electrons between the atoms, as in an electride, count as an atom's unless the density has a maximum there."], "structure": {"cell": {"a": 6.848, "c": 3.456}, "sites": [["Mg", "1a", 0, 0, 0], ["Ni", "3k", 0.1908, 0.8092, 0.5], ["Rh", "3j", 0.5289, 0.4711, 0], ["P", "1c", "1/3", "2/3", 0], ["P", "3k", 0.8204, 0.1796, 0.5]], "relaxed_in": "r²SCAN", "starting_structure": "a calculated one, made by putting other elements into a structure from the Materials Project or the Crystallography Open Database and relaxing it with the learned potential PET-OMat"}, "values": {"mean_charges_e": {"Mg": 1.68, "Ni": 0.08, "Rh": -0.05, "P": -0.44}, "charges_of_unlike_sites_e": {"P1": -0.3, "P2": -0.49}, "mean_basin_volumes_Å3": {"Mg": 5.5, "Ni": 11.3, "Rh": 14.1, "P": 14.7}}, "ground_state": {"method": "r²SCAN", "program": "our DFT code", "energy_above_hull_meV_per_atom": 34, "magnetic_order": "none"}, "run_times": {"this_property": ["Our DFT code, r²SCAN single point with Bader charges (11 atoms, 896 k-points): 57 s on 4 vCPUs (AMD EPYC)."]}}